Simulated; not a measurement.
{"formula": "Tl2SiSe2S", "space_group": "C2/m", "property": "band gap", "method": {"name": "HSE06, without phonons or spin–orbit coupling, but for the values that name the coupling", "program": "dft", "known_error": "In our tests on 56 compounds of Tl, Pb or Bi, HSE06 without spin–orbit coupling missed the measured gap by 0.5 eV on average, and was usually too wide."}, "notes": ["HSE06's band edges were sought on its k-mesh, at points where the ground state's bands lie at or near their edges, and where its own levels pointed to a narrower gap. So a place that symmetry doesn't fix is usually taken from those bands, and is only rough.", "The change that spin–orbit coupling makes to the gap is from HSE06 made self-consistent with it.", "In our tests on 16 gaps under 4 eV, HSE06 with the coupling was 0.2 eV narrower than measured on average, and it can be 1 eV narrower in an ionic crystal.", "Coordinates of k are in the reciprocal axes of the conventional cell."], "structure": {"cell": {"a": 12.594, "b": 6.688, "c": 9.357, "beta": 122.17}, "sites": [["Tl", "4i", 0.1119, 0, 0.3907], ["Tl", "4i", 0.2906, 0, 0.1683], ["Si", "4i", 0.3932, 0, 0.8279], ["Se", "4i", 0.1947, 0, 0.7661], ["Se", "4i", 0.4104, 0, 0.6023], ["S", "4g", 0, 0.2573, 0]], "relaxed_in": "r²SCAN+rVV10", "starting_structure": "a calculated one from the Open Quantum Materials Database"}, "values": {"band_gap_eV": 2.21, "gap_type": "direct", "valence_top_at": "near k = (0.03, 0.55, 0)", "conduction_bottom_at": "near k = (0.03, 0.55, 0)", "least_direct_gap_eV": 2.21, "band_gap_with_spin_orbit_eV": 2.02, "gap_type_with_spin_orbit": "indirect, but nearly direct", "least_direct_gap_with_spin_orbit_eV": 2.04}, "ground_state": {"method": "r²SCAN+rVV10", "program": "dft", "energy_above_hull_meV_per_atom": 0, "band_gap_eV": 1.9, "band_gap_with_spin_orbit_eV": 1.72, "magnetic_order": "none"}, "run_times": {"this_property": ["HSE06 single point with band energies, 2 runs (12 atoms): 15 s (12 k-points, bands at 5 k-points) and 41 s (36 k-points, bands at 8 k-points) on 16 vCPUs (Intel Xeon).", "HSE06+SOC single point with band energies (12 atoms, 12 k-points, bands at 5 k-points): 1.9 min on 16 vCPUs (Intel Xeon).", "Together these used 45 vCPU-minutes."]}}